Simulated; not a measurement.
{"material": "amorphous SiO₂/largely crystalline HfO₂ with an oxide layer of 50% La and 50% Zr, at 3.6×10¹⁴ cations/cm²", "family": "thinner and thicker dipole layers between amorphous silica and largely crystalline hafnia", "design": {"dopant": "La", "codopant": "Zr", "share": 50, "cations": 4}, "added_cations_1e14_per_cm2": {"La": 1.81, "Zr": 1.81}, "method": "Learned potentials made this structure. NEP89 quenched the two films, and PET-MAD relaxed them, and then, with every mass set to 25 u, melted the middle of the stack at 5000 K, held it at 3200 K for 4.5 ps, cooled it to 1400 K in 9 ps and then to 100 K, and relaxed it. r²SCAN at 500 eV (PAW, Γ point, dipole correction) then relaxed it for up to 12 steps, towards 0.12 eV/Å. Atoms tagged 0 stayed where the potentials put them, and those tagged 2 moved as one body. The undoped stacks' and crystalline oxides' values were calculated beforehand in the DFT code, with the same PAW files. A threshold shift is the vacuum step of a blank, which is the same stack with a layer of HfO₂, less this stack's. The blank's layer has as many cations as this one. What HSE06 adds to the blank is taken from a blank with eight. No cell was tested for whether bonds still join the silica to the hafnia.", "check_against_measurements": "At this dose the method failed its check. With La, Al and Y, mean shifts from the blank were 0.165 V off, where predicting no shift gives 0.166, though the three came out in the measured order. From the stack with no layer, which wasn't the check's zero, they were 0.05 V off. The measured values were interpolated or scaled from other doses, and the other elements and quantities are unchecked at this one. Measured with La alone, in other stacks: −55 mV for each 10¹⁴/cm² (Suarez-Segovia et al., IEEE Electron Device Letters), and −0.35 V from a cap of unknown dose (Sato et al., VLSI Symposium 2008). No measured shift was compared for Zr.", "limits": "There is no silicon channel, gate metal or fixed charge, and the layer was put at the interface by hand. The potentials have no explicit long-range electrostatics. PET-MAD's energies favour large dipoles more than r²SCAN's do, so it probably exaggerates differences between layers. The slab's free faces can set its gap. The melt's height is fixed by an assumed volume for each oxide, which the added thickness mostly repeats.", "note": "This is one small glass. Its step scatters from glass to glass by 0.6 to 1.2 V, depending on the layer, so only the mean of many is a prediction. A state's shares are as the DFT code divides it among the atoms, and another division would give other shares.", "zero_of_the_shifts": "The blank only adds HfO₂ to HfO₂, which should shift nothing, yet its vacuum step lies 0.21 ± 0.05 V from that of the stack with no layer, for an unknown cause. So the zero of these shifts is unsure by about that much, and those from the blank were mostly more negative than the measured ones.", "threshold_shift_of_all_cells_V": {"mean": -0.257, "standard_error": 0.071, "cells": 127, "mean_from_the_stack_with_no_layer": -0.046}, "r2SCAN": {"vacuum_step_hafnia_less_silica_eV": -1.725, "slab_gap_eV": 4.421, "highest_filled_state_shares": {"O": 0.95, "Si": 0.03, "Hf": 0.02, "La": 0.0, "Zr": 0.01}, "lowest_empty_state_shares": {"O": 0.39, "Si": 0.0, "Hf": 0.56, "La": 0.05, "Zr": 0.0}, "threshold_shift_V": 1.4, "largest_force_left_eV_per_angstrom": 0.045, "dopants": {"La": {"effective_coordination_number": 6.7, "oxygen_bond_angstrom": 2.47, "share_of_its_oxygens_on_Si": 0.45, "share_of_its_oxygens_on_Hf": 0.91}, "Zr": {"effective_coordination_number": 4.85, "oxygen_bond_angstrom": 2.065, "share_of_its_oxygens_on_Si": 0.9, "share_of_its_oxygens_on_Hf": 0.4}}, "Si_O_Si_bridges": 40, "oxygens_on_one_Si": 16, "O_O_bonds": 0}, "structure_from_the_learned_potentials": {"cell_angstrom": [10.5, 10.5, 28.0], "elements": "O Si O O O O Si O O O Si O O O Si O O Si O Si O Si O O O Si O Si Si O Si Si O O O O Si O O O O O Si O O O O O Si Si Si Si O O O O O O O O Si O O Si Si Si O O Si O Si O Hf O O O Hf Hf Hf O O O Hf Hf O O O Hf Hf O O Hf O O O O Hf O O Hf Hf Hf O O O O O O Hf O Hf O O O O O Hf O Hf Hf O Hf O Hf O O O O O O Hf O Hf O O O O O Hf Hf O O O O O La O O Zr O O La Zr O O", "tags": "10101111011001011011101010001011110111000010000100101010010000010110110022222221112212211212111112211222112221112121212121212121221122121211121111111111111", "positions_angstrom": [[8.717, 2.931, 13.299], [9.276, 6.598, 8.789], [1.247, 9.976, 10.096], [2.996, 5.014, 5.072], [6.233, 2.143, 15.741], [10.006, 8.903, 12.0], [2.749, 7.202, 15.014], [0.764, 0.644, 12.401], [1.563, 6.036, 6.803], [8.378, 6.23, 10.144], [1.916, 1.743, 11.964], [9.256, 2.443, 7.356], [2.486, 1.594, 8.796], [9.308, 0.295, 10.365], [8.118, 1.306, 7.245], [9.083, 2.869, 9.999], [6.637, 6.643, 12.198], [5.619, 5.34, 8.343], [3.114, 0.878, 11.222], [2.644, 0.287, 9.763], [6.021, 2.488, 13.254], [3.418, 9.474, 7.326], [4.478, 0.643, 14.38], [8.483, 7.932, 8.27], [5.854, 9.323, 15.668], [4.455, 5.193, 5.774], [5.246, 6.572, 5.412], [1.819, 4.564, 6.139], [4.35, 9.91, 15.427], [4.248, 5.209, 7.432], [5.117, 2.151, 14.553], [0.077, 3.481, 10.219], [4.955, 5.024, 13.283], [3.57, 5.886, 15.656], [0.328, 7.123, 8.735], [9.703, 7.006, 13.954], [0.083, 10.22, 11.217], [1.13, 2.443, 10.76], [0.644, 3.569, 8.643], [4.739, 2.2, 7.489], [10.146, 8.079, 6.361], [4.772, 8.794, 6.75], [9.574, 8.588, 13.534], [6.522, 4.073, 7.823], [7.016, 1.912, 6.211], [3.622, 9.763, 8.928], [6.17, 6.789, 7.87], [6.028, 6.613, 15.098], [5.922, 2.996, 6.732], [5.887, 7.631, 6.497], [8.246, 1.478, 10.038], [8.675, 8.676, 6.845], [2.376, 2.926, 12.929], [8.685, 10.321, 6.893], [10.411, 4.623, 11.398], [0.257, 4.085, 6.036], [2.465, 3.141, 6.66], [2.433, 6.529, 13.593], [2.119, 8.528, 7.179], [7.323, 1.287, 8.66], [10.026, 3.853, 7.489], [3.101, 0.407, 6.593], [5.366, 3.873, 5.472], [7.032, 5.701, 10.915], [0.922, 7.451, 7.242], [7.354, 2.832, 12.406], [7.347, 4.28, 11.65], [9.201, 5.213, 7.89], [6.28, 5.858, 13.623], [5.741, 5.433, 9.949], [3.167, 1.871, 7.341], [7.318, 8.254, 6.007], [9.797, 2.326, 21.399], [8.442, 9.33, 22.859], [3.191, 5.826, 22.869], [8.442, 5.825, 22.861], [9.81, 5.825, 21.392], [7.14, 4.073, 22.498], [9.81, 9.327, 21.39], [9.199, 5.87, 19.316], [4.346, 9.4, 19.309], [6.578, 0.543, 17.602], [1.895, 7.575, 22.499], [7.147, 7.576, 22.49], [1.725, 5.898, 18.455], [8.383, 0.59, 20.909], [5.992, 2.328, 22.927], [0.399, 2.304, 17.671], [8.459, 7.714, 18.701], [3.134, 4.068, 20.918], [9.658, 3.981, 17.225], [1.887, 0.578, 22.506], [4.229, 7.667, 17.382], [1.862, 9.18, 18.693], [4.282, 5.808, 19.208], [7.13, 9.217, 19.227], [5.72, 9.148, 17.793], [0.739, 2.326, 22.928], [5.662, 4.074, 21.114], [5.781, 2.566, 17.706], [2.89, 4.06, 18.749], [4.557, 5.826, 21.396], [0.414, 4.073, 21.116], [6.002, 5.831, 22.919], [7.198, 2.398, 19.088], [9.633, 2.322, 19.292], [3.146, 7.578, 20.915], [5.661, 0.58, 21.114], [4.545, 2.327, 21.406], [1.678, 3.787, 17.079], [2.902, 0.486, 18.693], [4.335, 4.02, 17.39], [6.003, 9.324, 22.92], [7.96, 8.735, 13.973], [5.672, 7.578, 21.102], [8.334, 8.972, 16.733], [7.14, 0.579, 22.498], [6.76, 7.188, 17.568], [4.557, 9.328, 21.398], [7.965, 7.326, 15.501], [3.183, 2.329, 22.887], [2.908, 7.504, 18.869], [8.384, 4.067, 20.91], [8.393, 4.069, 18.776], [0.75, 5.83, 22.923], [4.044, 10.457, 16.962], [3.191, 9.329, 22.87], [4.338, 2.141, 19.119], [0.413, 0.58, 21.115], [3.132, 0.59, 20.92], [5.172, 5.862, 17.061], [3.988, 3.171, 14.984], [1.889, 4.073, 22.505], [8.434, 2.328, 22.878], [9.331, 0.961, 17.097], [0.424, 7.577, 21.106], [1.474, 7.288, 16.043], [8.397, 7.578, 20.905], [8.205, 0.527, 18.82], [0.553, 5.456, 16.633], [9.64, 9.337, 19.15], [0.749, 9.323, 22.922], [6.763, 4.474, 17.634], [9.424, 6.74, 16.862], [1.818, 2.293, 19.141], [0.364, 9.335, 16.78], [3.334, 8.74, 14.925], [1.561, 0.772, 17.121], [3.104, 4.57, 13.883], [10.193, 9.652, 14.587], [7.784, 5.365, 14.143], [7.864, 0.31, 15.288], [9.648, 4.832, 13.295], [7.288, 1.621, 11.327], [0.539, 4.703, 14.703]]}, "structure_after_r2SCAN": {"cell_angstrom": [10.5, 10.5, 28.0], "elements": "O Si O O O O Si O O O Si O O O Si O O Si O Si O Si O O O Si O Si Si O Si Si O O O O Si O O O O O Si O O O O O Si Si Si Si O O O O O O O O Si O O Si Si Si O O Si O Si O Hf O O O Hf Hf Hf O O O Hf Hf O O O Hf Hf O O Hf O O O O Hf O O Hf Hf Hf O O O O O O Hf O Hf O O O O O Hf O Hf Hf O Hf O Hf O O O O O O Hf O Hf O O O O O Hf Hf O O O O O La O O Zr O O La Zr O O", "tags": "10101111011001011011101010001011110111000010000100101010010000010110110022222221112212211212111112211222112221112121212121212121221122121211121111111111111", "positions_angstrom": [[8.844, 2.803, 13.182], [9.276, 6.598, 8.789], [1.253, 9.917, 9.994], [2.996, 5.014, 5.072], [6.4, 1.834, 15.65], [10.062, 8.718, 11.843], [3.002, 6.904, 14.982], [0.696, 0.498, 12.327], [1.563, 6.036, 6.803], [8.388, 6.185, 10.132], [1.856, 1.604, 11.945], [9.256, 2.443, 7.356], [2.486, 1.594, 8.796], [9.313, 0.156, 10.252], [8.118, 1.306, 7.245], [9.113, 2.773, 9.998], [6.685, 6.49, 12.208], [5.619, 5.34, 8.343], [3.086, 0.787, 11.221], [2.634, 0.266, 9.738], [6.156, 2.318, 13.216], [3.418, 9.474, 7.326], [4.737, 0.312, 14.257], [8.483, 7.932, 8.27], [6.134, 8.993, 15.551], [4.455, 5.193, 5.774], [5.246, 6.572, 5.412], [1.819, 4.564, 6.139], [4.634, 9.593, 15.316], [4.248, 5.209, 7.432], [5.274, 1.854, 14.471], [0.097, 3.403, 10.196], [5.102, 4.74, 13.275], [3.761, 5.556, 15.636], [0.328, 7.123, 8.735], [9.916, 6.765, 13.771], [0.079, 10.08, 11.104], [1.108, 2.326, 10.733], [0.644, 3.569, 8.643], [4.739, 2.2, 7.489], [10.146, 8.079, 6.361], [4.772, 8.794, 6.75], [9.73, 8.337, 13.385], [6.522, 4.073, 7.823], [7.016, 1.912, 6.211], [3.622, 9.763, 8.928], [6.17, 6.789, 7.87], [6.186, 6.335, 15.061], [5.922, 2.996, 6.732], [5.887, 7.631, 6.497], [8.284, 1.38, 10.004], [8.675, 8.676, 6.845], [2.282, 2.75, 12.953], [8.685, 10.321, 6.893], [10.484, 4.564, 11.343], [0.257, 4.085, 6.036], [2.465, 3.141, 6.66], [2.66, 6.264, 13.555], [2.119, 8.528, 7.179], [7.323, 1.287, 8.66], [10.026, 3.853, 7.489], [3.101, 0.407, 6.593], [5.366, 3.873, 5.472], [7.064, 5.596, 10.893], [0.922, 7.451, 7.242], [7.452, 2.706, 12.34], [7.345, 4.135, 11.561], [9.201, 5.213, 7.89], [6.407, 5.612, 13.576], [5.745, 5.407, 9.946], [3.167, 1.871, 7.341], [7.318, 8.254, 6.007], [10.128, 1.962, 21.256], [8.773, 8.966, 22.717], [3.522, 5.462, 22.727], [8.772, 5.461, 22.718], [10.14, 5.461, 21.25], [7.471, 3.709, 22.356], [10.14, 8.963, 21.248], [9.541, 5.509, 19.158], [4.648, 9.055, 19.181], [6.883, 0.218, 17.48], [2.226, 7.211, 22.357], [7.477, 7.212, 22.348], [2.018, 5.556, 18.388], [8.714, 0.226, 20.766], [6.323, 1.964, 22.785], [0.708, 1.969, 17.522], [8.755, 7.365, 18.576], [3.464, 3.704, 20.776], [9.923, 3.628, 17.081], [2.218, 0.214, 22.364], [4.524, 7.346, 17.275], [2.157, 8.854, 18.559], [4.59, 5.468, 19.064], [7.435, 8.878, 19.112], [6.027, 8.822, 17.676], [1.07, 1.962, 22.786], [5.993, 3.71, 20.972], [6.069, 2.224, 17.628], [3.171, 3.72, 18.617], [4.888, 5.462, 21.254], [0.744, 3.709, 20.973], [6.332, 5.467, 22.776], [7.519, 2.039, 18.975], [9.959, 1.967, 19.149], [3.477, 7.214, 20.772], [5.992, 0.216, 20.972], [4.876, 1.963, 21.263], [1.945, 3.484, 16.963], [3.193, 0.138, 18.562], [4.613, 3.656, 17.265], [6.334, 8.96, 22.778], [8.137, 8.47, 13.873], [6.003, 7.214, 20.96], [8.57, 8.702, 16.63], [7.471, 0.215, 22.355], [7.045, 6.865, 17.446], [4.888, 8.964, 21.256], [8.124, 7.082, 15.414], [3.514, 1.965, 22.745], [3.192, 7.183, 18.739], [8.715, 3.703, 20.768], [8.69, 3.714, 18.646], [1.081, 5.466, 22.78], [4.355, 10.15, 16.851], [3.522, 8.965, 22.728], [4.648, 1.787, 19.019], [0.744, 0.216, 20.973], [3.463, 0.226, 20.777], [5.434, 5.519, 16.989], [4.079, 2.793, 14.886], [2.219, 3.709, 22.363], [8.764, 1.964, 22.736], [9.623, 0.643, 16.949], [0.755, 7.213, 20.963], [1.738, 6.998, 16.021], [8.728, 7.214, 20.763], [8.516, 0.178, 18.679], [0.788, 5.161, 16.599], [9.953, 8.974, 18.996], [1.08, 8.959, 22.779], [7.04, 4.141, 17.561], [9.654, 6.456, 16.718], [2.123, 1.949, 18.999], [0.611, 9.036, 16.625], [3.592, 8.432, 14.867], [1.865, 0.439, 16.976], [3.23, 4.29, 13.869], [10.381, 9.376, 14.44], [7.953, 5.177, 14.056], [8.103, 0.054, 15.172], [9.855, 4.658, 13.262], [7.356, 1.465, 11.305], [0.773, 4.506, 14.667]]}, "run_times": ["melt and quench of 2 cells with the learned potential PET-MAD, 64 runs (155 atoms): 3,767 to 5,596 s each on 4 vCPUs (AMD EPYC, Intel Xeon).", "r²SCAN relaxation, 128 runs (155 atoms): 109 to 782 s each on 16 vCPUs (AMD EPYC, Intel Xeon).", "HSE06 single point, 3 runs (155 atoms): 532 to 714 s each on 16 vCPUs (AMD EPYC, Intel Xeon)."]}